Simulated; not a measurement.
{"formula": "GaTa2F11", "space_group": "Ibam", "property": "elastic stiffness", "method": {"name": "r²SCAN, from the stresses under small strains with the atoms relaxed, at 0 K", "program": "dft", "known_error": "In our tests of r²SCAN on semiconductors and insulators without moments, the bulk modulus was typically 6% from the measured one (167 crystals), and the shear modulus 4%, mostly too high (57)."}, "notes": ["The values leave out spin–orbit coupling.", "The remaining notes are on the crystal's structure and ground state.", "The gap of a halide in r²SCAN is typically 25 to 35% too narrow, by our tests.", "With spin–orbit coupling a gap in r²SCAN is usually too narrow, so it needn't be nearer the real one than the gap without."], "caution": "Some of these results are doubtful; see the notes after them.", "structure": {"cell": {"a": 7.853, "b": 10.097, "c": 11.927}, "sites": [["Ga", "4a", 0, 0, 0.25], ["Ta", "8j", 0.1143, 0.3144, 0], ["F", "4d", 0.5, 0, 0], ["F", "8j", 0.1342, 0.7103, 0], ["F", "16k", 0.0993, 0.181, 0.1115], ["F", "16k", 0.2376, 0.4038, 0.1129]], "relaxed_in": "r²SCAN", "starting_structure": "a calculated one from the Alexandria database"}, "values": {"bulk_modulus_GPa": null, "shear_modulus_GPa": null, "young_modulus_GPa": null, "poisson_ratio": null, "elastically_stable": null, "elastic_constants_GPa": null, "density_g_per_cm3": 4.5}, "ground_state": {"method": "r²SCAN", "program": "dft", "energy_above_hull_meV_per_atom": 58, "magnetic_order": "none"}, "notes_on_the_results": {"notes": ["A strain of about 1% moves atoms by up to 0.52 Å, too far for the stresses to be taken as linear in it, so there are no reliable elastic constants. The crystal is very soft along that motion, or unstable. Atoms of the site F3, counting that element's sites in the structure's order, move furthest, one of them roughly along [01−1], under the strain ε₂ = −1%, ε₅ = +1.5% (x along a and y in the plane of a and b).", "A linear fit to the stresses all the same gives, in GPa, C₁₁ = 45.9, C₁₂ = 4.8, C₁₃ = 4.3, C₂₂ = 26.1, C₂₃ = 17.2, C₃₃ = 18.0, C₄₄ = 0.3, C₅₅ = 9.1, C₆₆ = 25.9 (atoms relaxed under strains of about 1%, x along a and y in the plane of a and b). Hill's mean of those gives a bulk modulus of 15.2 GPa and a shear modulus of 6.4 GPa. These numbers may be far off, and don't count as results."]}, "run_times": {"this_property": ["r²SCAN relaxation in a fixed cell for the elastic constants, 6 runs (28 atoms, 45 k-points): from 40 s (7 steps) to 79 s (9 steps) on 16 vCPUs (Intel Xeon), summing to 5.8 min."]}}